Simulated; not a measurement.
{"subject": "A step of wet etching: the Si–N bond of Si(NH₂)₂(OH)–NH₂, attacked in water by OH⁻ with N(CH₃)₄⁺, with 3 further water molecules", "context": "The cluster is a free molecule that stands for one site of silicon nitride, with no lattice to hold it. The etchant is met in concentrated TMAH. Clusters and etchants are crossed systematically, so this needn't be a workable etch, and one step's rate isn't a film's etch rate.", "cluster_smiles": "N[Si:1](N)(O)[NH2:2]", "etchant_smiles": "[OH-:3].C[N+](C)(C)C", "numbered_atoms": "1 is the centre, 2 leaves it, and 3 or an atom like it attacks. Protons on N, O, S and halogens are free to move, so the names are of the starting forms.", "total_charge": 0, "method": {"search": "A learned potential (OrbMol-v2), with a correction for the solvent that we fitted to DFT, searched at random for the complexes, intermediates and saddles, with protons passing directly or by way of the other molecules. It kept only paths on which the named etchant breaks the named bond, though a water may bind the centre too, and which leave the cluster's other bonds whole. So an attack by another of the molecules, on another bond or on a capping group may be faster. Most of that search ran on a quicker network that we taught to copy the potential, which then refined the lowest. All structures are closed shells, so no path by way of radicals, or of the solid's own electrons and holes, was searched.", "structures_and_vibrations": "B3LYP-D4 in PySCF, in a C-PCM continuum of water with SMD's radii (but at least 2 Å for metals), then converged the lowest candidates, followed each saddle downhill to both its ends by relaxations in short steps, and gave the vibrations, by differences of its forces. Its basis is def2-SVP on H to F, and def2-TZVP on heavier atoms without the main groups' f functions, with diffuse functions on N, chalcogens and halogens. Every structure, vibration and energy here is from DFT or beyond. ", "energies": "Final energies are single points by PySCF, in the def2-TZVPD basis with density fitting, in SMD's continuum of water at 25 °C, with SMD18's radii for Br and I and at least 2 Å for each metal. Elements past Kr have def2's scalar-relativistic core potentials, and there is no other relativity, no spin–orbit coupling and no counterpoise correction. The second continuum is C-PCM, with 1.2 times the van der Waals radii (1.32 Å for H, and at least 2.4 Å for metals) and no surface tensions. The values in a vacuum are on the same structures. There most ions with two or more negative charges don't bind their last electrons, which only the basis holds in. CCSD(T) is a composite estimate of its basis limit in a vacuum, with ωB97M-V's solvation energy added: Hartree–Fock in quadruple zeta, MP2's correlation extrapolated from triple and quadruple zeta (both by PySCF), and Psi4's DLPNO-CCSD(T) less its local MP2 in triple zeta, with its normal cut-offs, but for a tight one on pairs and looser ones on triples. The bases are jun-cc-pV(n+d)Z for H, B to F and Al to Cl, cc-pwCVnZ for the d block, and aug-cc-pwCVnZ less its highest diffuse shell for the heavier p block, with core potentials from Cu on. The d block's outer cores and the heavier p block's d shells are correlated, and other cores are frozen. On 14 small reactions of ours, the local approximation was 0.014 eV (0.6% of their mean size) from canonical CCSD(T) on average, and at most 0.04 eV (3%), and bound every complex a little too weakly.", "charges_and_bond_orders": "Charges, Wiberg's bond orders (both in intrinsic atomic orbitals) and frontier levels are ωB97M-V's in SMD. Atoms are numbered by their lines in that point's own structure, and angles are in degrees.", "free_energies": "A free energy adds to each method's energy the zero-point and thermal terms of a rigid rotor and harmonic oscillator, with Grimme's free-rotor entropy for soft modes, at 1 mol/L. Each state is the lowest arrangement that was found for it, with no symmetry number or entropy of conformers, so values are for one bond. Changes of conformer and of hydrogen bonds, the moves of protons away from an intermediate's centre or within the reactants' and products' complexes, and a metal's uptake of water are all taken to be fast.", "barriers_and_rates": "The barrier is the largest rise in free energy along the path, from the separate reactants, their complex, or any intermediate that is reached before that rise's top. B3LYP-D4, with estimated thermal terms, judges which minima off the path are so reached. But where such a minimum seemed deep enough to raise the barrier, and its way in lay within about 30 kJ/mol of that top, ωB97M-V at 25 °C settles it for all methods. Every method's barrier is along the path that is lowest by ωB97M-V, which needn't be its own lowest. Rates are Eyring's, with no tunnelling or recrossing. The continuum is that of pure water at 25 °C at every temperature, which is a rough stand-in for a hot or concentrated bath, and its own entropy is counted in the energy. Bringing molecules together costs a gas's entropy here, so a barrier from the separate reactants probably grows too fast with temperature, by roughly 15 kJ/mol in 100 K, and these rates give no reliable activation energy."}, "known_errors": "These calculations missed their check against measurements, in every method. On 31 measured rates of molecules in water, ωB97M-V's barriers are 13 kJ/mol (17%) off on average, which is over a hundredfold in rate. It orders 49 of 53 clearly different pairs of molecules' rates rightly, but its differences are about as far off as the measured ones are large. Against 19 etch rates of Si, Ge and their compounds, each taken as one site's barrier, it's 27 kJ/mol (30%) off, and orders only 16 of 21 clear pairs rightly, so it doesn't predict selectivities. Its 22 activation energies are 30 kJ/mol (51%) too low on average. No molecule tested an oxidation, fluoride's attack on Si, or any bond of Si or Ge but Si–O, and nothing tested HfO₂, ZrO₂, a low-k film or any III–V compound but AlN. For Si–N bonds, ωB97M-V's barriers are 38 kJ/mol (40%) too low on average against six etch rates of silicon nitride, and they wrongly make it faster than silica in dilute HF. Water's own path also runs in such a bath, so a barrier above water's doesn't mean that this etchant slows the step. In our own tests, three new searches in place of the one, with an earlier and less thorough way of following them up, moved 102 barriers by 4 kJ/mol (6%) on average, 13 of them by over 10, and by at most 26. Converging and vibrating the structures again in a triple-zeta basis on every atom moved 21 smaller cases' barriers by 1.2 kJ/mol (1.4%) on average, and by at most 4. The forces leave out the grid's response. Adding it, on a finer grid, moved 34 structures' free energies by 0.3 kJ/mol on average (0.4% of a typical barrier), and by at most 3.", "separate_reactants": {"about": "The zero of every level is the cluster alone at 1 mol/L, and the etchant together with its waters at 1 mol/L, each in the continuum. That leaves out the coming together of C₄H₁₂N⁺ and OH⁻ from a dilute bath, whose free energy is +6 kJ/mol by ωB97M-V at 1 mol/L, from three waters round each.", "cluster": {"centre": "Si2", "centre's_charge": 1.79, "centre's_neighbours": [{"atoms": "Si2–N4", "group": "NH₂, which leaves", "length_ang": 1.707, "bond_order": 0.83, "charge": -1.06, "hydrogen_bonds_accepted": 0}, {"atoms": "Si2–N1", "group": "NH₂", "length_ang": 1.719, "bond_order": 0.8, "charge": -1.07, "hydrogen_bonds_accepted": 0, "angle_from_the_leaving_atom": 105}, {"atoms": "Si2–N3", "group": "NH₂", "length_ang": 1.716, "bond_order": 0.8, "charge": -1.06, "hydrogen_bonds_accepted": 0, "angle_from_the_leaving_atom": 106}, {"atoms": "Si2–O5", "group": "OH", "length_ang": 1.669, "bond_order": 0.7, "charge": -0.93, "hydrogen_bonds_accepted": 0, "angle_from_the_leaving_atom": 119}], "highest_filled_eV": -9.306, "lowest_empty_eV": 0.772}, "etchant_with_its_waters": {"molecules": "C₄H₁₂N⁺ + OH⁻ + 3 H₂O", "highest_filled_eV": -9.823}}, "mechanism": "associative: the centre takes a new group, and the bond breaks afterwards", "lowest_path_found": [{"point": "the reactants' complex", "molecules": "SiH₆N₃O⁻ + C₄H₁₂N⁺ + 4 H₂O", "free_energy_at_25_C_kJ_per_mol": {"ωB97M-V": 2.0, "PBE0-D3(BJ)": -4.3, "r²SCAN-D4": -4.5, "LC-ωPBE-D3(BJ)": 3.4, "ωB97M-V in C-PCM": -2.8}, "energy_without_thermal_terms_by_ωB97M-V_kJ_per_mol": -66.6, "centre": "Si2", "centre's_charge": 1.74, "centre's_neighbours": [{"atoms": "Si2–N5", "group": "NH₂, which leaves", "length_ang": 1.754, "bond_order": 0.72, "charge": -1.02, "hydrogen_bonds_accepted": 1}, {"atoms": "Si2–N1", "group": "NH₂", "length_ang": 1.754, "bond_order": 0.72, "charge": -1.02, "hydrogen_bonds_accepted": 1, "angle_from_the_leaving_atom": 116}, {"atoms": "Si2–N3", "group": "NH₂", "length_ang": 1.73, "bond_order": 0.79, "charge": -1.06, "hydrogen_bonds_accepted": 0, "angle_from_the_leaving_atom": 102}, {"atoms": "Si2–O4", "group": "O", "length_ang": 1.601, "bond_order": 0.92, "charge": -1.06, "hydrogen_bonds_accepted": 2, "angle_from_the_leaving_atom": 108}], "imaginary_modes_counted_as_real_per_cm": ["26i"]}, {"point": "saddle 1", "what": "Between the two ends of its descents, Si2–O6 forms and H19 moves from O6 to O4.", "unstable_mode_per_cm": "168i", "that_mode_mostly_changes": ["Si2–O6", "O6–H19"], "free_energy_at_25_C_kJ_per_mol": {"ωB97M-V": 61.0, "PBE0-D3(BJ)": 64.6, "r²SCAN-D4": 59.1, "LC-ωPBE-D3(BJ)": 69.3, "ωB97M-V in C-PCM": 60.3}, "energy_without_thermal_terms_by_ωB97M-V_kJ_per_mol": -8.2, "centre": "Si2", "centre's_charge": 1.76, "centre's_neighbours": [{"atoms": "Si2–N5", "group": "NH₂, which leaves", "length_ang": 1.752, "bond_order": 0.72, "charge": -1.0, "hydrogen_bonds_accepted": 1}, {"atoms": "Si2–N1", "group": "NH₂", "length_ang": 1.723, "bond_order": 0.81, "charge": -1.05, "hydrogen_bonds_accepted": 0, "angle_from_the_leaving_atom": 119}, {"atoms": "Si2–N3", "group": "NH₂", "length_ang": 1.766, "bond_order": 0.71, "charge": -1.02, "hydrogen_bonds_accepted": 1, "angle_from_the_leaving_atom": 100}, {"atoms": "Si2–O4", "group": "OH", "length_ang": 1.668, "bond_order": 0.71, "charge": -0.92, "hydrogen_bonds_accepted": 0, "angle_from_the_leaving_atom": 115}, {"atoms": "Si2–O6", "group": "OH", "length_ang": 2.48, "bond_order": 0.18, "charge": -1.03, "hydrogen_bonds_accepted": 1, "angle_from_the_leaving_atom": 78}], "other_changing_bonds": [{"atoms": "O6–H19", "length_ang": 2.004, "bond_order": 0.05}]}, {"point": "intermediate 1", "what": "an adduct", "molecules": "SiH₈N₃O₂⁻ + C₄H₁₂N⁺ + 3 H₂O", "free_energy_at_25_C_kJ_per_mol": {"ωB97M-V": 25.3, "PBE0-D3(BJ)": 27.7, "r²SCAN-D4": 24.1, "LC-ωPBE-D3(BJ)": 29.5, "ωB97M-V in C-PCM": 23.5}, "energy_without_thermal_terms_by_ωB97M-V_kJ_per_mol": -53.4, "centre": "Si2", "centre's_charge": 1.73, "centre's_neighbours": [{"atoms": "Si2–N5", "group": "NH₂, which leaves", "length_ang": 1.775, "bond_order": 0.72, "charge": -1.01, "hydrogen_bonds_accepted": 1}, {"atoms": "Si2–N1", "group": "NH₂", "length_ang": 1.779, "bond_order": 0.7, "charge": -0.99, "hydrogen_bonds_accepted": 1, "angle_from_the_leaving_atom": 123}, {"atoms": "Si2–N3", "group": "NH₂", "length_ang": 1.773, "bond_order": 0.71, "charge": -1.01, "hydrogen_bonds_accepted": 1, "angle_from_the_leaving_atom": 116}, {"atoms": "Si2–O4", "group": "OH", "length_ang": 1.793, "bond_order": 0.54, "charge": -0.98, "hydrogen_bonds_accepted": 0, "angle_from_the_leaving_atom": 91}, {"atoms": "Si2–O6", "group": "OH", "length_ang": 1.817, "bond_order": 0.5, "charge": -0.91, "hydrogen_bonds_accepted": 1, "angle_from_the_leaving_atom": 91}]}, {"point": "saddle 2", "what": "Between the two ends of its descents, H37 moves from O13 to N5.", "unstable_mode_per_cm": "977i", "that_mode_mostly_changes": ["N5–H37", "O13–H37"], "free_energy_at_25_C_kJ_per_mol": {"ωB97M-V": 36.4, "PBE0-D3(BJ)": 31.9, "r²SCAN-D4": 26.0, "LC-ωPBE-D3(BJ)": 36.4, "ωB97M-V in C-PCM": 43.9}, "energy_without_thermal_terms_by_ωB97M-V_kJ_per_mol": -33.5, "centre": "Si2", "centre's_charge": 1.75, "centre's_neighbours": [{"atoms": "Si2–N5", "group": "NH₂, which leaves", "length_ang": 1.906, "bond_order": 0.52, "charge": -0.9, "hydrogen_bonds_accepted": 1}, {"atoms": "Si2–N1", "group": "NH₂", "length_ang": 1.775, "bond_order": 0.7, "charge": -1.0, "hydrogen_bonds_accepted": 1, "angle_from_the_leaving_atom": 91}, {"atoms": "Si2–N3", "group": "NH₂", "length_ang": 1.766, "bond_order": 0.72, "charge": -1.01, "hydrogen_bonds_accepted": 1, "angle_from_the_leaving_atom": 90}, {"atoms": "Si2–O4", "group": "OH", "length_ang": 1.789, "bond_order": 0.55, "charge": -0.98, "hydrogen_bonds_accepted": 0, "angle_from_the_leaving_atom": 174}, {"atoms": "Si2–O6", "group": "OH", "length_ang": 1.705, "bond_order": 0.66, "charge": -0.93, "hydrogen_bonds_accepted": 0, "angle_from_the_leaving_atom": 86}], "other_changing_bonds": [{"atoms": "N5–H37", "length_ang": 1.337, "bond_order": 0.41}, {"atoms": "O13–H37", "length_ang": 1.19, "bond_order": 0.46}], "other_imaginary_modes_counted_as_real_per_cm": ["26i"]}, {"point": "intermediate 2", "what": "an adduct", "molecules": "SiH₉N₃O₂ + C₄H₁₂N⁺ + OH⁻ + 2 H₂O", "free_energy_at_25_C_kJ_per_mol": {"ωB97M-V": 3.5, "PBE0-D3(BJ)": 6.7, "r²SCAN-D4": -0.9, "LC-ωPBE-D3(BJ)": 6.9, "ωB97M-V in C-PCM": 4.4}, "energy_without_thermal_terms_by_ωB97M-V_kJ_per_mol": -66.7, "centre": "Si2", "centre's_charge": 1.76, "centre's_neighbours": [{"atoms": "Si2–N5", "group": "NH₃, which leaves", "length_ang": 2.155, "bond_order": 0.32, "charge": -0.77, "hydrogen_bonds_accepted": 0}, {"atoms": "Si2–N1", "group": "NH₂", "length_ang": 1.731, "bond_order": 0.79, "charge": -1.05, "hydrogen_bonds_accepted": 0, "angle_from_the_leaving_atom": 85}, {"atoms": "Si2–N3", "group": "NH₂", "length_ang": 1.758, "bond_order": 0.72, "charge": -1.02, "hydrogen_bonds_accepted": 1, "angle_from_the_leaving_atom": 84}, {"atoms": "Si2–O4", "group": "OH", "length_ang": 1.739, "bond_order": 0.6, "charge": -0.96, "hydrogen_bonds_accepted": 0, "angle_from_the_leaving_atom": 177}, {"atoms": "Si2–O6", "group": "OH", "length_ang": 1.665, "bond_order": 0.72, "charge": -0.97, "hydrogen_bonds_accepted": 0, "angle_from_the_leaving_atom": 87}], "imaginary_modes_counted_as_real_per_cm": ["23i"]}, {"point": "saddle 3", "what": "Between the two ends of its descents, Si2–N5 breaks and H22 moves from O6 to O13.", "unstable_mode_per_cm": "504i", "that_mode_mostly_changes": ["O13–H22", "O6–H22"], "free_energy_at_25_C_kJ_per_mol": {"ωB97M-V": 5.1, "PBE0-D3(BJ)": 6.5, "r²SCAN-D4": -3.5, "LC-ωPBE-D3(BJ)": 8.3, "ωB97M-V in C-PCM": 9.1}, "energy_without_thermal_terms_by_ωB97M-V_kJ_per_mol": -60.7, "centre": "Si2", "centre's_charge": 1.75, "centre's_neighbours": [{"atoms": "Si2–N5", "group": "NH₃, which leaves", "length_ang": 2.207, "bond_order": 0.29, "charge": -0.78, "hydrogen_bonds_accepted": 0}, {"atoms": "Si2–N1", "group": "NH₂", "length_ang": 1.735, "bond_order": 0.79, "charge": -1.05, "hydrogen_bonds_accepted": 0, "angle_from_the_leaving_atom": 84}, {"atoms": "Si2–N3", "group": "NH₂", "length_ang": 1.761, "bond_order": 0.71, "charge": -1.01, "hydrogen_bonds_accepted": 1, "angle_from_the_leaving_atom": 83}, {"atoms": "Si2–O4", "group": "OH", "length_ang": 1.739, "bond_order": 0.6, "charge": -0.96, "hydrogen_bonds_accepted": 0, "angle_from_the_leaving_atom": 177}, {"atoms": "Si2–O6", "group": "OH", "length_ang": 1.651, "bond_order": 0.76, "charge": -0.97, "hydrogen_bonds_accepted": 1, "angle_from_the_leaving_atom": 85}], "other_changing_bonds": [{"atoms": "O6–H22", "length_ang": 1.139, "bond_order": 0.5}, {"atoms": "O13–H22", "length_ang": 1.299, "bond_order": 0.36}]}, {"point": "the products' complex", "molecules": "SiH₅N₂O₂⁻ + C₄H₁₂N⁺ + NH₃ + 3 H₂O", "free_energy_at_25_C_kJ_per_mol": {"ωB97M-V": -49.0, "PBE0-D3(BJ)": -50.7, "r²SCAN-D4": -56.5, "LC-ωPBE-D3(BJ)": -44.1, "ωB97M-V in C-PCM": -54.2}, "energy_without_thermal_terms_by_ωB97M-V_kJ_per_mol": -111.0, "centre": "Si2", "centre's_charge": 1.78, "centre's_neighbours": [{"atoms": "Si2–N5", "group": "NH₃, which leaves", "length_ang": 3.754, "bond_order": 0, "charge": -0.83, "hydrogen_bonds_accepted": 1}, {"atoms": "Si2–N1", "group": "NH₂", "length_ang": 1.736, "bond_order": 0.76, "charge": -1.07, "hydrogen_bonds_accepted": 0}, {"atoms": "Si2–N3", "group": "NH₂", "length_ang": 1.764, "bond_order": 0.69, "charge": -1.03, "hydrogen_bonds_accepted": 1}, {"atoms": "Si2–O4", "group": "O", "length_ang": 1.597, "bond_order": 0.94, "charge": -1.08, "hydrogen_bonds_accepted": 2}, {"atoms": "Si2–O14", "group": "OH", "length_ang": 1.656, "bond_order": 0.72, "charge": -0.97, "hydrogen_bonds_accepted": 0}]}], "barrier": {"at_25_C_kJ_per_mol": {"ωB97M-V": 61.0, "PBE0-D3(BJ)": 68.9, "r²SCAN-D4": 63.6, "LC-ωPBE-D3(BJ)": 69.3, "ωB97M-V in C-PCM": 63.1}, "range_over_the_methods_kJ_per_mol": 8.3, "that_range_as_percent_of_ωB97M-V's_barrier": 14, "by_ωB97M-V_it_runs": "from the separate reactants to saddle 1", "its_parts_by_ωB97M-V_kJ_per_mol": {"energy_in_a_vacuum": -72.2, "the_continuum": 64.0, "zero_point_energy": 14.6, "thermal_enthalpy": -3.2, "minus_T_times_entropy": 57.7}, "the_same_rise_by_the_structures'_B3LYP-D4_kJ_per_mol": 68.3}, "rates": [{"celsius": 25, "barrier_by_ωB97M-V_kJ_per_mol": 61.0, "log10_of_the_rate_per_second_with_1_mol_per_L_of_etchant_with_its_parts_together": {"ωB97M-V": 2.1, "PBE0-D3(BJ)": 0.7, "r²SCAN-D4": 1.6, "LC-ωPBE-D3(BJ)": 0.6, "ωB97M-V in C-PCM": 1.7}}, {"celsius": 80, "barrier_by_ωB97M-V_kJ_per_mol": 71.8, "log10_of_the_rate_per_second_with_1_mol_per_L_of_etchant_with_its_parts_together": {"ωB97M-V": 2.3, "PBE0-D3(BJ)": 1.7, "r²SCAN-D4": 2.5, "LC-ωPBE-D3(BJ)": 1.0, "ωB97M-V in C-PCM": 2.4}}], "another_path": {"mechanism": "direct: no adduct of the new group was found to lie on the path", "points": ["the reactants' complex", {"point": "saddle 4", "what": "Between the two ends of its descents, Si2–O6 forms, Si2–N5 breaks and H35 moves from O6 to O12.", "unstable_mode_per_cm": "152i", "that_mode_mostly_changes": ["Si2–O6", "O6–H35"], "free_energy_at_25_C_kJ_per_mol": {"ωB97M-V": 75.2, "PBE0-D3(BJ)": 76.2, "r²SCAN-D4": 67.1, "LC-ωPBE-D3(BJ)": 79.5, "ωB97M-V in C-PCM": 87.6}, "energy_without_thermal_terms_by_ωB97M-V_kJ_per_mol": 14.5, "centre": "Si2", "centre's_charge": 1.74, "centre's_neighbours": [{"atoms": "Si2–N5", "group": "NH₃, which leaves", "length_ang": 1.946, "bond_order": 0.44, "charge": -0.76, "hydrogen_bonds_accepted": 0}, {"atoms": "Si2–N1", "group": "NH₂", "length_ang": 1.727, "bond_order": 0.77, "charge": -1.06, "hydrogen_bonds_accepted": 0, "angle_from_the_leaving_atom": 97}, {"atoms": "Si2–N3", "group": "NH₂", "length_ang": 1.718, "bond_order": 0.82, "charge": -1.05, "hydrogen_bonds_accepted": 0, "angle_from_the_leaving_atom": 93}, {"atoms": "Si2–O4", "group": "O", "length_ang": 1.588, "bond_order": 0.98, "charge": -1.07, "hydrogen_bonds_accepted": 2, "angle_from_the_leaving_atom": 98}, {"atoms": "Si2–O6", "group": "OH", "length_ang": 2.575, "bond_order": 0.16, "charge": -0.99, "hydrogen_bonds_accepted": 1, "angle_from_the_leaving_atom": 171}], "other_changing_bonds": [{"atoms": "O6–H35", "length_ang": 1.377, "bond_order": 0.31}, {"atoms": "O12–H35", "length_ang": 1.097, "bond_order": 0.56}]}, "the products' complex"], "barrier_at_25_C_kJ_per_mol": {"ωB97M-V": 75.2, "PBE0-D3(BJ)": 80.5, "r²SCAN-D4": 71.7, "LC-ωPBE-D3(BJ)": 79.5, "ωB97M-V in C-PCM": 90.4}}, "net_reaction": {"about": "That bond's reaction with the neutral reagent, between separate molecules in the continuum with no explicit water, each at 1 mol/L but for water, which is pure. Against eight measured equilibria, ωB97M-V's net reactions are 28 kJ/mol (109%) too favourable for the four in which HF replaces a borate's OH, and 6 (47%) off on average for the rest.", "smiles": "N[Si](N)(N)O + O >> N + N[Si](N)(O)O", "free_energy_at_25_C_kJ_per_mol": {"ωB97M-V": -50.6, "PBE0-D3(BJ)": -48.2, "r²SCAN-D4": -52.9, "LC-ωPBE-D3(BJ)": -48.1, "CCSD(T)": -50.1, "ωB97M-V in C-PCM": -55.1}, "energy_without_thermal_terms_by_ωB97M-V_kJ_per_mol": -40.5}, "other_saddles_or_held_points": {"about": "These are the structures' own B3LYP-D4 energies, with no thermal terms, above the reactants' complex. None is on the paths above.", "list": [{"between": ["an adduct", "an adduct"], "is_a_saddle": true, "energy_kJ_per_mol": 25.3, "changing_bonds_ang": ["O–H 1.16", "O–H 1.27"]}, {"between": ["an adduct", "an adduct"], "is_a_saddle": true, "energy_kJ_per_mol": 26.2, "changing_bonds_ang": ["O–H 1.22", "O–H 1.20"]}, {"between": ["an adduct", "an adduct"], "is_a_saddle": true, "energy_kJ_per_mol": 46.1, "changing_bonds_ang": ["N–H 1.29", "O–H 1.77", "O–H 1.23"]}, {"between": ["an adduct", "an adduct"], "is_a_saddle": true, "energy_kJ_per_mol": 53.5, "changing_bonds_ang": ["N–H 1.30", "O–H 1.21"]}, {"between": ["an adduct", "an adduct"], "is_a_saddle": true, "energy_kJ_per_mol": 76.3, "changing_bonds_ang": ["N–H 1.32", "O–H 1.20"]}, {"between": ["an adduct", "an adduct"], "is_a_saddle": true, "energy_kJ_per_mol": 78.3, "changing_bonds_ang": ["O–H 1.18", "O–H 1.25"]}, {"between": ["an adduct", "an adduct"], "is_a_saddle": true, "energy_kJ_per_mol": 78.4, "changing_bonds_ang": ["N–H 1.38", "O–H 1.15"]}, {"between": ["the reactants' complex", "an adduct"], "is_a_saddle": true, "energy_kJ_per_mol": 97.8, "changing_bonds_ang": ["Si–O 2.37", "O–H 1.04", "O–H 1.49"]}]}, "starts_in_the_search": 7754, "series": ["Si–NH₂, with NH₂ or OH on the centre, in which what changes is the number of OH groups on the centre", "Si(NH₂)₂(OH)–NH₂ with each etchant"], "structures_ang": {"the separate cluster": ["N 0.001 1.604 -0.238", "Si 0.127 -0.075 0.105", "N -1.036 -0.932 1.031", "N 0.137 -0.829 -1.426", "O 1.470 -0.211 1.086", "H -0.708 1.931 -0.892", "H 0.132 2.283 0.509", "H -1.070 -0.804 2.040", "H -1.974 -1.060 0.658", "H 0.073 -1.840 -1.516", "H 0.624 -0.414 -2.216", "H 2.225 0.349 0.857"], "the reactants' complex": ["N -2.797 -0.834 -0.814", "Si -2.068 0.709 -0.408", "N -3.218 1.846 -1.020", "O -0.567 0.706 -0.963", "N -2.022 1.106 1.301", "O -2.504 -1.068 -3.623", "C 0.717 -2.014 0.722", "N 1.933 -1.273 1.196", "C 2.752 -2.166 2.078", "C 2.752 -0.850 0.013", "C 1.509 -0.059 1.968", "O 0.198 -0.406 -3.165", "O 1.074 2.677 -0.636", "O -0.579 3.541 1.477", "H -3.750 -0.980 -0.480", "H -2.247 -1.657 -0.562", "H -3.526 1.752 -1.986", "H -3.091 2.832 -0.797", "H 1.004 3.229 -1.428", "H -1.545 -0.854 -3.638", "H -2.926 1.144 1.772", "H -2.716 -0.998 -2.654", "H 0.139 -1.342 0.077", "H 0.128 -2.309 1.598", "H 1.046 -2.900 0.166", "H 3.633 -1.608 2.417", "H 2.137 -2.466 2.935", "H 3.055 -3.046 1.498", "H 2.137 -0.204 -0.622", "H 3.631 -0.307 0.377", "H 3.056 -1.748 -0.537", "H 2.409 0.464 2.313", "H 0.921 0.584 1.306", "H 0.904 -0.385 2.823", "H -0.103 0.045 -2.300", "H 0.577 0.306 -3.702", "H 0.419 1.908 -0.785", "H -1.396 0.535 1.868", "H -1.143 2.722 1.462", "H 0.066 3.369 0.755"], "saddle 1": ["N -0.704 0.748 4.015", "Si -1.068 0.340 2.381", "N -1.236 -1.418 2.355", "O 0.211 0.453 1.318", "N -2.622 0.795 1.713", "O -0.798 2.782 2.047", "C 2.950 0.072 -1.182", "N 1.985 -0.821 -1.903", "C 0.700 -0.083 -2.133", "C 2.571 -1.229 -3.221", "C 1.720 -2.042 -1.074", "O -1.953 -2.078 -0.302", "O -2.474 0.700 -1.015", "O -0.957 3.165 -0.544", "H -0.806 1.707 4.335", "H -0.955 0.083 4.744", "H -0.374 -1.932 2.540", "H -1.955 -1.803 2.970", "H 0.364 1.404 1.172", "H -3.379 0.148 1.941", "H -2.917 1.742 1.948", "H -0.038 3.145 2.524", "H 3.130 0.959 -1.800", "H 2.507 0.357 -0.221", "H 3.884 -0.481 -1.025", "H 0.288 0.205 -1.161", "H 0.913 0.804 -2.740", "H 0.006 -0.749 -2.659", "H 1.853 -1.880 -3.734", "H 2.759 -0.325 -3.812", "H 3.509 -1.766 -3.034", "H 1.294 -1.725 -0.116", "H 1.010 -2.681 -1.612", "H 2.668 -2.569 -0.918", "H -2.136 -1.200 -0.692", "H -1.697 -1.869 0.639", "H -3.363 0.862 -1.365", "H -2.572 0.756 -0.011", "H -1.449 2.373 -0.830", "H -0.868 3.052 0.462"], "intermediate 1": ["N 3.267 -0.317 -1.623", "Si 2.288 0.517 -0.394", "N 1.109 1.756 -0.865", "O 3.591 1.745 -0.274", "N 2.406 0.161 1.341", "O 0.957 -0.704 -0.584", "C -1.403 -0.829 2.165", "N -2.546 -0.733 1.198", "C -2.426 -1.821 0.172", "C -3.841 -0.884 1.938", "C -2.512 0.601 0.515", "O 0.582 2.315 1.872", "O 2.347 0.432 -4.106", "O -0.033 -0.808 -3.093", "H 3.117 -1.320 -1.716", "H 4.270 -0.136 -1.589", "H 0.273 1.440 -1.351", "H 1.484 2.574 -1.340", "H 3.364 2.463 0.332", "H 2.004 -0.707 1.687", "H 3.308 0.320 1.785", "H 1.203 -1.588 -0.282", "H -0.468 -0.716 1.608", "H -1.506 -0.027 2.905", "H -1.445 -1.809 2.655", "H -3.268 -1.736 -0.524", "H -2.451 -2.788 0.688", "H -1.475 -1.693 -0.357", "H -4.664 -0.811 1.217", "H -3.849 -1.865 2.429", "H -3.912 -0.083 2.682", "H -3.352 0.654 -0.187", "H -2.598 1.384 1.277", "H -1.560 0.694 -0.017", "H 0.575 2.325 0.880", "H 1.210 1.561 1.995", "H 2.238 1.395 -4.105", "H 2.722 0.213 -3.193", "H 0.302 -0.802 -2.155", "H 0.696 -0.374 -3.585"], "saddle 2": ["N 2.375 1.362 -2.054", "Si 1.535 -0.202 -2.034", "N 2.271 -1.699 -2.612", "O 0.766 0.116 -3.617", "N 2.182 -0.574 -0.280", "O -0.023 -0.222 -1.343", "C -2.878 0.930 3.126", "N -2.067 0.662 1.895", "C -0.630 0.997 2.161", "C -2.578 1.507 0.766", "C -2.182 -0.788 1.526", "O 0.703 3.155 -0.709", "O 1.085 -2.535 0.874", "O 0.596 -3.742 -1.518", "H 2.513 1.804 -2.962", "H 3.235 1.442 -1.513", "H 2.385 -1.814 -3.617", "H 3.102 -2.049 -2.138", "H 1.396 0.204 -4.345", "H 3.197 -0.703 -0.261", "H 2.002 0.216 0.343", "H -0.705 -0.030 -2.000", "H -2.492 0.306 3.940", "H -2.784 1.992 3.380", "H -3.924 0.678 2.915", "H -0.271 0.365 2.982", "H -0.054 0.803 1.250", "H -0.565 2.056 2.435", "H -2.483 2.561 1.051", "H -1.976 1.295 -0.125", "H -3.629 1.250 0.589", "H -1.803 -1.389 2.361", "H -3.237 -1.015 1.338", "H -1.583 -0.965 0.626", "H 1.286 2.499 -1.194", "H -0.006 2.613 -0.333", "H 1.621 -1.623 0.329", "H 1.775 -2.980 1.386", "H 0.715 -3.410 -0.589", "H 1.128 -3.076 -2.027"], "intermediate 2": ["N 2.164 -1.681 0.595", "Si 1.345 -0.788 1.831", "N 1.144 -1.354 3.483", "O 2.703 0.222 2.233", "N -0.307 -2.107 1.411", "O 0.346 0.456 1.359", "C 1.521 1.575 -1.883", "N 0.172 1.214 -2.432", "C -0.890 1.965 -1.685", "C 0.112 1.575 -3.885", "C -0.053 -0.260 -2.271", "O -1.437 -0.298 4.228", "O -3.122 -0.912 -0.395", "O -2.239 0.298 1.727", "H 1.807 -2.513 0.137", "H 3.172 -1.598 0.498", "H 0.901 -2.332 3.634", "H 1.902 -1.107 4.117", "H 2.821 0.955 1.614", "H -0.116 -3.086 1.641", "H -0.567 -2.082 0.422", "H -0.658 0.377 1.463", "H 1.551 1.294 -0.825", "H 1.666 2.655 -2.001", "H 2.283 1.023 -2.447", "H -0.833 1.685 -0.628", "H -1.866 1.689 -2.101", "H -0.709 3.039 -1.810", "H 0.892 1.016 -4.415", "H -0.879 1.306 -4.270", "H 0.280 2.654 -3.983", "H -1.043 -0.506 -2.670", "H 0.729 -0.793 -2.824", "H 0.003 -0.500 -1.204", "H -0.520 -0.624 4.047", "H -1.785 -0.058 3.320", "H -3.955 -1.331 -0.138", "H -1.143 -1.832 1.930", "H -2.594 1.199 1.729", "H -2.799 -0.432 0.448"], "saddle 3": ["N -0.996 1.053 3.728", "Si -0.876 0.404 2.122", "N -1.153 -1.301 1.780", "O 0.856 0.254 2.124", "N -3.082 0.482 2.171", "O -1.005 1.459 0.859", "C 2.896 -0.129 -1.041", "N 1.809 -0.784 -1.840", "C 0.652 0.160 -1.980", "C 2.334 -1.139 -3.198", "C 1.355 -2.028 -1.138", "O -2.427 -1.391 -0.776", "O -2.693 1.290 -0.891", "O 1.159 2.858 0.321", "H -0.182 1.005 4.334", "H -1.856 1.092 4.264", "H -0.321 -1.884 1.854", "H -1.915 -1.764 2.273", "H 1.297 1.016 1.720", "H -3.527 -0.095 2.889", "H -3.397 1.442 2.323", "H -1.800 1.390 0.047", "H 3.213 0.780 -1.565", "H 2.495 0.120 -0.053", "H 3.732 -0.832 -0.951", "H 0.271 0.401 -0.982", "H 1.005 1.067 -2.484", "H -0.126 -0.332 -2.574", "H 1.529 -1.619 -3.768", "H 2.658 -0.218 -3.697", "H 3.179 -1.826 -3.077", "H 0.976 -1.749 -0.149", "H 0.559 -2.491 -1.732", "H 2.211 -2.707 -1.045", "H -2.559 -0.410 -0.907", "H -1.923 -1.430 0.077", "H -2.298 1.665 -1.691", "H -3.466 0.188 1.270", "H 1.109 3.643 0.884", "H 0.303 2.360 0.498"], "the products' complex": ["N 0.054 0.239 3.220", "Si 0.175 -1.022 2.032", "N 0.525 -2.626 2.678", "O -1.176 -1.112 1.186", "N 1.815 -1.782 -1.258", "O -3.073 0.667 1.225", "C -0.558 0.919 -1.656", "N 0.114 2.217 -1.321", "C -0.380 2.703 0.009", "C 1.598 2.009 -1.256", "C -0.203 3.232 -2.376", "O 0.389 -4.418 0.504", "O -1.274 -2.616 -0.922", "O 1.549 -0.623 1.199", "H 0.858 0.400 3.826", "H -0.793 0.260 3.786", "H 1.419 -2.708 3.165", "H -0.193 -3.005 3.297", "H -2.188 -2.918 -1.017", "H -2.325 -0.019 1.229", "H 0.877 -2.114 -1.496", "H -3.807 0.235 1.684", "H -0.344 0.201 -0.859", "H -0.166 0.562 -2.615", "H -1.638 1.096 -1.724", "H 0.125 3.647 0.244", "H -1.463 2.853 -0.058", "H -0.149 1.944 0.765", "H 1.940 1.649 -2.233", "H 2.073 2.967 -1.013", "H 1.809 1.267 -0.479", "H 0.297 4.173 -2.117", "H 0.162 2.858 -3.340", "H -1.290 3.373 -2.407", "H 2.090 -1.112 -1.979", "H -0.199 -3.903 -0.089", "H -1.267 -2.019 -0.094", "H 2.445 -2.582 -1.339", "H 0.488 -3.816 1.292", "H 1.684 -1.074 0.308"], "saddle 4": ["N -0.317 -1.938 -1.129", "Si -0.242 -2.367 0.542", "N -0.519 -4.039 0.820", "O -0.410 -1.187 1.592", "N 1.690 -2.568 0.661", "O -2.812 -2.482 0.424", "C 1.887 3.051 -1.872", "N 0.945 2.309 -0.974", "C 0.477 3.218 0.122", "C -0.236 1.838 -1.769", "C 1.648 1.128 -0.375", "O -3.475 -0.427 -0.781", "O 1.495 -0.105 3.011", "O -2.164 0.789 1.362", "H -0.725 -1.028 -1.334", "H -0.743 -2.629 -1.744", "H 0.124 -4.580 1.395", "H -1.482 -4.332 0.957", "H 2.156 -1.682 0.443", "H 2.058 -3.264 0.005", "H 2.007 -2.839 1.598", "H -3.017 -2.314 1.354", "H 2.744 3.386 -1.275", "H 2.217 2.373 -2.667", "H 1.358 3.912 -2.297", "H -0.207 2.658 0.768", "H -0.038 4.073 -0.331", "H 1.352 3.555 0.691", "H 0.122 1.166 -2.558", "H -0.919 1.307 -1.095", "H -0.733 2.712 -2.205", "H 0.943 0.590 0.267", "H 1.992 0.478 -1.188", "H 2.500 1.493 0.211", "H -3.208 -1.348 -0.249", "H -4.442 -0.404 -0.798", "H 0.764 -0.547 2.469", "H 1.420 -0.494 3.893", "H -2.712 0.495 0.599", "H -1.499 0.044 1.455"]}, "run_times": ["search by a learned potential (OrbMol-v2) plus a model of solvation (40 atoms): 1,602 s on 32 vCPUs (AMD EPYC).", "convergence of saddles, with the descents to their ends, by B3LYP-D4 in C-PCM water, in PySCF, 14 runs (40 atoms): 712 to 2,915 s each on 16 vCPUs (AMD EPYC, Intel Xeon).", "relaxation of the lowest candidates by B3LYP-D4 in C-PCM water, in PySCF, 4 runs (40 atoms): 806 to 1,411 s each on 16 vCPUs (AMD EPYC, Intel Xeon).", "vibrations by B3LYP-D4 in C-PCM water, in PySCF, 9 runs (40 atoms): 1,356 to 2,402 s each on 32 vCPUs (AMD EPYC, Intel Xeon).", "def2-TZVPD single points in PySCF, in four functionals in SMD water, and in ωB97M-V also in C-PCM and a vacuum, 10 runs (40 atoms): 1,274 to 2,128 s each on 8 vCPUs (AMD EPYC, Intel Xeon).", "search by a learned potential (OrbMol-v2) plus a model of solvation, 3 runs (11 to 28 atoms): 59 to 2,044 s each on 16 vCPUs (AMD EPYC, Intel Xeon).", "relaxation of the lowest candidates by B3LYP-D4 in C-PCM water, in PySCF, 4 runs (3 to 12 atoms): 17 to 146 s each on 4 vCPUs (AMD EPYC, Intel Xeon).", "vibrations by B3LYP-D4 in C-PCM water, in PySCF, 4 runs (3 to 12 atoms): 7 to 191 s each on 4 vCPUs (AMD EPYC).", "relaxation of the lowest candidates by B3LYP-D4 in C-PCM water, in PySCF (28 atoms): 419 s on 8 vCPUs (AMD EPYC).", "vibrations by B3LYP-D4 in C-PCM water, in PySCF (28 atoms): 659 s on 16 vCPUs (AMD EPYC).", "search by a learned potential (OrbMol-v2) plus a model of solvation, 2 runs (3 to 4 atoms): 10 to 14 s each on 4 vCPUs (AMD EPYC).", "def2-TZVPD single points in PySCF, in four functionals in SMD water, and in ωB97M-V also in C-PCM and a vacuum, 5 runs (3 to 28 atoms): 14 to 758 s each on 4 vCPUs (AMD EPYC)."]}